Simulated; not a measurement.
{"formula": "BaBiRuO6", "space_group": "P312", "property": "effective masses", "method": {"name": "r²SCAN without spin–orbit coupling or phonons, as the bare bands' conductivity masses, averaged over each edge's carriers at 300 K", "program": "The DFT code and BoltzTraP2 26.3.1"}, "notes": ["A carrier's mass is the harmonic mean over directions.", "The distance to the next band is the least at one k-point, among the states within 0.1 eV of the edge.", "The masses are averaged over magnetic domains.", "Spin–orbit coupling on its heavy atoms can change the masses markedly.", "The moments are held in their order, which a real crystal may have lost at 300 K. Another order, even of nearly the same energy, can halve or double a heavy mass.", "Values are capped at 50 mₑ. A heavier mass is only rough, and the interpolation's noise can make it far too light.", "The magnetic cell is 4 times as large as the crystal's primitive cell. That folds the bands, so the next band can be the same one, brought from another wavevector.", "The remaining notes are on the crystal's structure and ground state.", "The magnetic orders were compared without spin–orbit coupling, which is strong on Ru, and can change which is lowest.", "r²SCAN can choose the wrong magnetic order, or give one to a crystal that really has none."], "caution": "Some of these results are doubtful; see the notes after them.", "values": {"electron_mass_mₑ": 3.9, "electron_masses_by_direction_mₑ": {"in the ab plane": 3.0, "along c": 11}, "electron_density_of_states_mass_mₑ": 5.6, "effective_density_of_conduction_states_at_300_K_per_cm3": 3.3e+20, "distance_to_the_next_conduction_band_of_its_spin_eV": 0.26, "hole_mass_mₑ": 24, "hole_masses_by_direction_mₑ": {"in the ab plane": 18, "along c": "over 50"}, "hole_density_of_states_mass_mₑ": 18, "effective_density_of_valence_states_at_300_K_per_cm3": 1.9e+21, "distance_to_the_next_valence_band_of_its_spin_eV": 0.0}, "structure": {"cell": {"a": 5.432, "c": 5.736}, "sites": [["Ba", "1a", 0, 0, 0], ["Bi", "1d", "1/3", "2/3", 0.5], ["Ru", "1f", "2/3", "1/3", 0.5], ["O", "6l", 0.3918, 0.0242, 0.6959]], "relaxed_in": "r²SCAN", "starting_structure": "a calculated one from the Alexandria database"}, "ground_state": {"method": "r²SCAN", "program": "dft", "energy_above_hull_meV_per_atom": 12, "magnetic_order": "antiferromagnetic"}, "notes_on_the_results": {"notes": ["Holes: 18.2 mₑ in the ab plane and 62 along c, with a harmonic mean of 23.8. Their density-of-states mass, with all bands and valleys, is 17.8 mₑ. At the edge's own wavevector, the next band of its spin lies 0.06 eV lower. Among the states within 0.1 eV of the edge, that vertical distance falls to zero.", "The gap of these bands, 0.95 eV, is well under HSE06's, 2.12, so their edges may be other states than the real ones, or have other shapes.", "The remaining notes are on the crystal's structure and ground state.", "A non-collinear magnetic order, of which none was calculated, is likely to be lower.", "In its magnetic order, a distortion shifts atoms by up to 0.01 Å, which is averaged out in the structure that is given.", "Without a U, the gap in r²SCAN of a compound with moments on an open d shell can be several times too narrow."], "on_the_method": {"known_error": "We have no test on magnets or on bands as narrow as its electrons' and holes', whose masses depend strongly on the functional, and whose real carriers often hop as small polarons."}}, "run_times": {"this_property": ["r²SCAN single point with band energies, 6 runs (36 atoms, 96 k-points, spin-polarised): from 65 s (bands at 2 k-points) to 8.0 min (bands at 320 k-points) on 16 vCPUs (AMD EPYC), summing to 27 min.", "BoltzTraP2, band interpolation and Boltzmann transport (36 atoms, 18 bands, 413 irreducible k-points): 6 s on 4 vCPUs (Intel Xeon).", "Together these used 7.1 vCPU-hours."]}}